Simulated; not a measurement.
{"formula": "Cu(IO3)2", "space_group": "P2_1", "property": "relaxed structure and formation energy", "method": {"name": "r²SCAN", "program": "our DFT code", "known_error": "On oxides and halides in our tests, it missed measured formation enthalpies by 0.07 eV per atom and volumes by 1% on average. Its competing phases and elements may have used one too. Put on one zero, their energies agreed within 0.13 meV per atom in nine of ten, but about one magnetic run in fifty ended in another state."}, "notes": ["A learned potential took the relaxation's first steps, and DFT finished it. No distortion of lower symmetry was looked for, except any that an order of spins or orbitals brings, so the crystal may be unstable against one.", "The values with spin–orbit coupling rest on a further run, with no atom moved and the spins started along c. All the others leave it out. In our tests on six compounds, our DFT code and VASP differed by 0.01 eV per atom on average in the coupling's effect on the formation energy.", "The hull is built from a list of measured and predicted phases of these elements, in the same method. Most of those were relaxed by a learned potential and then loosely by DFT, which in a few left the potential's cell as it was.", "In our tests the cohesive energies of 22 transition metals missed by 0.4 eV per atom on average, and a compound carries its elements' errors in proportion.", "A label such as I1 counts that element's sites, in the structure's order.", "The formation energy is relative to fcc Cu, solid I₂ and O₂ molecules.", "Its gap is called direct or indirect in the zone of the magnetic cell, which is twice as large as the crystal's primitive cell and folds its bands.", "r²SCAN can choose the wrong magnetic order, or give one to a crystal that really has none."], "caution": "Some of these results are doubtful; see the notes after them.", "values": {"formation_energy_eV_per_atom": -0.394, "energy_above_hull_meV_per_atom": 0, "cohesive_energy_eV_per_atom": 3.0, "band_gap_eV": 1.46, "gap_is_direct": true, "least_direct_gap_eV": 1.46, "density_g_per_cm3": 5.19, "volume_Å3_per_atom": 14.68, "magnetic_order": "antiferromagnetic", "kind_of_order_is_decided_in_this_method": true, "net_moment_μB_per_formula_unit": 0.0, "formation_energy_with_spin_orbit_eV_per_atom": -0.38, "band_gap_with_spin_orbit_eV": 1.43, "dimensions_of_bonding": 3, "is_polar": true, "nearest_neighbours_Å": {"I–O": 1.81, "Cu–O": 1.95}, "neighbours": {"Cu": "6 O (4 at 1.95 to 1.96 and 2 at 2.44 to 2.45 Å) [CuO₆ octahedron, uneven bonds, angles 79 to 103°]", "I1 and I2": "3 O at 1.81 to 1.85 Å [IO₃ trigonal pyramid]", "O1 and O5": "1 I at 1.81 Å and 1 Cu at 2.44 to 2.45 Å (I–O–Cu 107 to 139°)", "O2, O3, O4 and O6": "1 I at 1.83 to 1.85 Å and 1 Cu at 1.95 to 1.96 Å (I–O–Cu 116 to 144°)"}, "lowest_mixture_of_other_formulas": [{"formula": "I2O5", "space_group": "P2_1/c", "share_of_atoms": 0.778, "formation_energy_eV_per_atom": -0.221, "structure_is_from": "the Materials Project"}, {"formula": "CuO", "space_group": "C2/c", "share_of_atoms": 0.222, "formation_energy_eV_per_atom": -0.771, "structure_is_from": "the Materials Project"}], "energy_above_that_mixture_meV_per_atom": -50}, "measured": ["The measured magnetic order is antiferromagnetic, at 1.6 K, by neutron diffraction, on a powder (Oyeka et al., arXiv:2108.04290, 2021).", "The measured Néel temperature is 8 K, by magnetic susceptibility, on a powder (Oyeka et al., arXiv:2108.04290, 2021).", "The measured Weiss temperature is −2.5 K, fitted from 8 to 300 K, by magnetic susceptibility, on a powder (Oyeka et al., arXiv:2108.04290, 2021).", "A real order can be non-collinear, or repeat over a longer distance than any of the few arrangements that are calculated.", "Measured: density 5.275 g/cm³ (α, monoclinic).", "Measured on Cu(IO3)2 (monoclinic): formation enthalpy -411 kJ/mol.", "Measured on Cu(IO3)2 (phase not stated): formation enthalpy -388 kJ/mol (298.15 K)."], "structure": {"cell": {"a": 5.598, "b": 5.124, "c": 9.278, "beta": 96.77}, "sites": [["Cu", "2a", 0.2193, 0, 0.2457], ["I", "2a", 0.2573, 0.0842, 0.9018], ["I", "2a", 0.2663, 0.5948, 0.5676], ["O", "2a", 0.0212, 0.7888, 0.6203], ["O", "2a", 0.0893, 0.3176, 0.7761], ["O", "2a", 0.1407, 0.1984, 0.067], ["O", "2a", 0.3477, 0.8019, 0.4189], ["O", "2a", 0.4574, 0.7519, 0.0869], ["O", "2a", 0.4991, 0.725, 0.7052]], "relaxed_in": "r²SCAN", "before_relaxation": {"source": "a calculated one from the Materials Project", "space_group": "P2_1", "cell": {"a": 5.578, "b": 5.049, "c": 9.284, "beta": 96.67}, "sites": [["Cu", "2a", 0.2187, 0, 0.2457], ["I", "2a", 0.2583, 0.0789, 0.9021], ["I", "2a", 0.2659, 0.5911, 0.5681], ["O", "2a", 0.0203, 0.7896, 0.62], ["O", "2a", 0.0928, 0.3182, 0.777], ["O", "2a", 0.1419, 0.1994, 0.0662], ["O", "2a", 0.3465, 0.8017, 0.4197], ["O", "2a", 0.4551, 0.7488, 0.0865], ["O", "2a", 0.4977, 0.7269, 0.7049]]}}, "notes_on_the_results": {"notes": ["Through its 6 O, Cu shares corners with 6 I. Through its 3 O, each I shares corners with 3 Cu.", "Another structure of this formula, one from the Materials Project in space group P2_1/m, lies 3 meV per atom below the crystal, which counts as a tie, and has nearly the same volume.", "The relaxed crystal is itself among the listed phases, one from the Materials Project, and the Materials Project or the COD lists a sample in its space group.", "Without a U, the gap in r²SCAN of a compound with moments on an open d shell can be several times too narrow."]}, "run_times": {"relaxation_and_ground_state": ["The learned potential PET-MAD, first guess at the structure, which DFT may not use (18 atoms): 15 s on 4 vCPUs (AMD EPYC).", "Our DFT code, r²SCAN single point, 7 runs (18 atoms): from 13 s (36 k-points, light settings) to 36 s (36 k-points, spin-polarised) on 4 vCPUs (AMD EPYC), summing to 2.7 min.", "Our DFT code, r²SCAN single point, 9 runs (spin-polarised, light settings): from 13 s (36 atoms, 18 k-points) to 19 s (36 atoms, 24 k-points) on 16 vCPUs (AMD EPYC), summing to 2.4 min.", "Our DFT code, r²SCAN relaxation, 4 runs (spin-polarised): from 32 s (18 atoms, 150 k-points, 2 steps) to 55 s (36 atoms, 84 k-points, 2 steps) on 16 vCPUs (AMD EPYC), summing to 2.5 min.", "Our DFT code, r²SCAN single point with band energies, 3 runs (36 atoms, spin-polarised): from 24 s (12 k-points, bands at 15 k-points) to 2.2 min (84 k-points, bands at 55 k-points) on 16 vCPUs (AMD EPYC), summing to 3.4 min.", "Our DFT code, r²SCAN+SOC single point with band energies (36 atoms, 12 k-points, bands at 15 k-points): 6.2 min on 16 vCPUs (AMD EPYC).", "Together these used 4.1 vCPU-hours."]}}